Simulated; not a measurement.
{"formula": "BaCrO4", "space_group": "Pnma", "property": "relaxed structure and formation energy", "method": {"name": "r²SCAN", "program": "dft", "known_error": "On oxides and halides in our tests, it missed measured formation enthalpies by 0.07 eV per atom and volumes by 1% on average. Its competing phases and elements may have used any of our builds. Put on one zero, their energies agreed within 0.13 meV per atom in nine of ten, but about one magnetic run in fifty ended in another state."}, "notes": ["A learned potential took the relaxation's first steps, and DFT finished it. No distortion of lower symmetry was looked for, except any that an order of spins or orbitals brings, so the crystal may be unstable against one.", "The hull is built from a list of measured and predicted phases of these elements, in the same method. Most of those were relaxed by a learned potential and then loosely by DFT, which in a few left the potential's cell as it was.", "In our tests the cohesive energies of 22 transition metals missed by 0.4 eV per atom on average, and a compound carries its elements' errors in proportion.", "A label such as O1 counts that element's sites, in the structure's order.", "The formation energy is relative to bcc Ba, antiferromagnetic bcc Cr and O₂ molecules.", "In a chromate or an alkali metal's vanadate, the gap in r²SCAN can be too wide, as four were by 15 to 23% in our tests."], "values": {"formation_energy_eV_per_atom": -2.583, "energy_above_hull_meV_per_atom": 0, "cohesive_energy_eV_per_atom": 5.4, "band_gap_eV": 3.24, "gap_is_direct": false, "least_direct_gap_eV": 3.26, "density_g_per_cm3": 4.55, "volume_Å3_per_atom": 15.4, "magnetic_order": "none", "dimensions_of_bonding": 3, "is_polar": false, "nearest_neighbours_Å": {"Cr–O": 1.63, "Ba–O": 2.74}, "neighbours": {"Ba": "12 O at 2.74 to 3.31 Å", "Cr": "4 O (2 at 1.63 and 2 at 1.65 Å) [CrO₄ tetrahedron]", "O1": "1 Cr at 1.63 Å and 3 Ba (1 at 2.77 and 2 at 3.15 Å)", "O2": "1 Cr at 1.63 Å and 3 Ba (1 at 2.74 and 2 at 3.31 Å)", "O3": "1 Cr at 1.65 Å and 3 Ba (1 at 2.81, 1 at 2.85 and 1 at 2.94 Å)"}, "shortest_distances_of_other_pairs_Å": {"Ba–Cr": 3.58}, "lowest_mixture_of_other_formulas": [{"formula": "Ba3Cr2O8", "space_group": "C2", "share_of_atoms": 0.542, "formation_energy_eV_per_atom": -2.729, "structure_is_from": "the Materials Project"}, {"formula": "BaCr2O7", "space_group": "C2/c", "share_of_atoms": 0.417, "formation_energy_eV_per_atom": -2.224, "structure_is_from": "the Materials Project"}, {"formula": "O2", "space_group": "C2/m", "share_of_atoms": 0.042, "formation_energy_eV_per_atom": -0.028, "structure_is_from": "the Materials Project"}], "energy_above_that_mixture_meV_per_atom": -177}, "measured": ["The measured enthalpy of formation is −2.498 eV per atom, taken here to be of the form with space group Pnma (quoted from Dean, Lange's Handbook of Chemistry, 1979).", "The measured optical gap is 2.63 eV, at an unstated temperature, taken here to be of the form with space group Pnma (quoted by Gawande and Thakare, International Nano Letters, 2013).", "The measured quadrupole coupling of its Cr atoms is 4.9 MHz, for ⁵³Cr, at room temperature, by nuclear magnetic resonance, on a powder (Bastow et al., Physical Review Materials, 2023).", "The measured asymmetry of the field gradient of its Cr atoms is 0.16, at room temperature, by nuclear magnetic resonance, on a powder (Bastow et al., Physical Review Materials, 2023).", "A measured enthalpy of formation is usually for about 298 K, and from the elements in their standard states. It includes zero-point motion and the heat that the compound and its elements take up from 0 K, which a calculated formation energy leaves out.", "Measured: band gap 2.63 eV.", "Measured: band gap 2.63 eV (powder, UV-visible diffuse reflectance).", "Measured: density 4.498 g/cm³ (orthorhombic, 288 K).", "Measured: density 4.5 g/cm³ (orthorhombic, 298 K).", "Measured: density 4.498 g/cm³ (293 K).", "Measured: formation enthalpy -342.2 kcal/mol, or -2.473 eV/atom (298 K).", "Measured: formation enthalpy -1446 kJ/mol (298 K).", "Measured: volume 15.38 Å³/atom (diffraction)."], "structure": {"cell": {"a": 9.104, "b": 5.534, "c": 7.335}, "sites": [["Ba", "4c", 0.1836, 0.25, 0.1558], ["Cr", "4c", 0.058, 0.25, 0.6938], ["O", "4c", 0.1824, 0.25, 0.5335], ["O", "4c", 0.3908, 0.25, 0.8858], ["O", "8d", 0.0815, 0.0092, 0.8222]], "relaxed_in": "r²SCAN", "before_relaxation": {"source": "a calculated one from the Materials Project", "space_group": "Pnma", "cell": {"a": 9.153, "b": 5.537, "c": 7.364}, "sites": [["Ba", "4c", 0.1839, 0.25, 0.1549], ["Cr", "4c", 0.0573, 0.25, 0.6943], ["O", "4c", 0.1804, 0.25, 0.5324], ["O", "4c", 0.3895, 0.25, 0.8832], ["O", "8d", 0.0817, 0.0083, 0.8226]]}}, "notes_on_the_results": {"notes": ["Through its 12 O, Ba shares faces with 4 Ba, edges with 6 Ba and 5 Cr, and corners with 2 Cr. Through its 4 O, Cr shares edges with 5 Ba, and corners with 2 Ba.", "Another structure of this formula, one built by analogy with a form of SrCrO₄, in space group P2_1/c, lies 5 meV per atom above the crystal, which counts as a tie, and its volume is about 5% larger.", "The relaxed crystal is itself among the listed phases, one from the Materials Project, and the Materials Project or the COD lists a sample in its space group.", "No moments survive from a start with parallel spins.", "The band gap is indirect, from the zone-boundary point k = (0.5, 0, 0.5) to Γ. The least direct gap lies at Γ. Here k is in the reciprocal axes of the conventional cell."]}, "run_times": {"relaxation_and_ground_state": ["r²SCAN single point, 2 runs (24 atoms): 27 s (24 k-points, spin-polarised) and 71 s (96 k-points) on 4 vCPUs.", "r²SCAN relaxation (24 atoms, 24 k-points, 6 steps): 27 s on 4 vCPUs (Intel Xeon 6975P-C).", "r²SCAN single point with band energies, 3 runs (24 atoms, 24 k-points): from 16 s (bands at 22 k-points) to 39 s (bands at 55 k-points) on 4 vCPUs (Intel Xeon), summing to 71 s.", "Together these used 13 vCPU-minutes."]}}